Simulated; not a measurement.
{"formula": "Nb2FePd", "space_group": "P4/mmm", "property": "optical response and colour of a metal", "method": {"name": "r²SCAN", "program": "dft", "known_error": "In our tests on 21 metals, its reflectance near 633 nm missed the measured one by 4 percentage points in the median, but by 19 to 28 in copper, TiN and AuAl₂, and in an earlier test by 38 in VN."}, "notes": ["The spectrum is that of independent particles, without local fields or spin–orbit coupling. The free electrons' damping isn't calculated, but taken as 0.1 eV. The transitions between bands are smeared by 0.1 eV, and their lifetimes, which would smooth peaks and dips, are left out.", "A reflectance is a flat surface's at normal incidence, and the colour is that of its mirror reflection in daylight. They and ε are means over polarisations. The film is free-standing and has that mean ε, and the sunlight is AM1.5G. The sphere is far smaller than the wavelength, and a value for a range is a mean over photon energy. The dip is the lowest clear local minimum from 390 to 750 nm, and its place is only rough.", "These are the figures of the magnetic order that is given, and can change much with that order. The plasma energy and colour can be far off if the moments are false.", "The lowest plasmon is taken as the first energy at which ε₁ rises through zero with an ε₂ under 2, or under 5 if that zero is sharp. The strongest peak of energy loss can lie far higher. Over 8 eV ε₁ often grazes zero, so the plasmon can be many eV wide, and another zero could have counted. Its energy hasn't been tested against measurement.", "The remaining notes are on the crystal's structure and ground state.", "r²SCAN puts the magnetic metals Cr, Fe and Co too low in energy beside many of their compounds, so one that has been made can seem unstable, most of all where that element is among its competing phases.", "r²SCAN can give a metal moments that are too large, or that the real one lacks, and can choose the wrong order."], "structure": {"cell": {"a": 2.883, "c": 7.412}, "sites": [["Nb", "2g", 0, 0, 0.2252], ["Fe", "1c", 0.5, 0.5, 0], ["Pd", "1d", 0.5, 0.5, 0.5]], "relaxed_in": "r²SCAN", "starting_structure": "a calculated one from the Alexandria database"}, "values": {"unscreened_plasma_energy_of_free_electrons_eV": 5.2, "least_unscreened_plasma_energy_over_polarisations_eV": 4.35, "polarisation_of_plasmon_and_onset": "across c", "lowest_plasmon_eV": 12.11, "interband_onset_eV": null, "reflectance_percent": {"450 nm": 57, "550 nm": 57, "633 nm": 60, "650 nm": 61}, "permittivity_at_633_nm": {"ε1": -4.6, "ε2": 22}, "dip_in_reflectance": {"wavelength_nm": 410, "reflectance_percent": 53}, "interband_ε2": {"0.5 eV": 74, "0.75 eV": 76, "1 eV": 62, "1.25 eV": 48, "1.5 eV": 34, "2 eV": 21, "3 eV": 18, "5 eV": 11}, "plasmonic_quality_−ε1/ε2_at_633_nm": 0.21, "colour_CIELAB": {"L*": 80, "a*": 1, "b*": 1, "C*": 1}, "sunlight_absorbed_by_an_opaque_piece_percent": 35, "daylight_through_a_10_nm_film_percent": 19, "width_of_hyperbolic_range_eV": 0.0, "absorption_of_a_small_sphere_in_water_um2_per_um3": {"400 to 700 nm": 12, "700 to 1350 nm": 3.5}, "mean_interband_ε2_from_800_to_2500_nm": 59}, "ground_state": {"method": "r²SCAN", "program": "dft", "energy_above_hull_meV_per_atom": 95, "magnetic_order": "ferromagnetic"}, "notes_on_the_results": {"notes": ["The free electrons' plasma energy is 5.20 eV (5.6 across c and 4.4 along c). The plasmon is given for light polarised across c, where the crystal conducts best. That polarisation's ε₁ first rises through zero at 3.06 eV, but with an ε₂ of 17 that is too damped to count as a plasmon. The lowest zero that is sharp, or has little loss, is the plasmon at 12.11 eV.", "For light polarised across c, the ε₂ of the transitions between bands is already over 1 at 0.3 eV, the lowest energy that is looked at, so no onset is given. A clear window, in which it stays under 1 just above the plasmon, is looked for only where the plasmon lies under 5 eV.", "At 633 nm, by axis, ε is −9.0 + 21i across c and 4.2 + 22i along c. Depending on the polarisation, it reflects 64% across c and 53% along c, a contrast of 11 points.", "The absorption of a small sphere of it in water has no strong, clear peak between 0.5 and 5 eV, but rises to 47 μm² per μm³ by 5 eV. The sphere's plasmon needs ε₁ near −3.5 and a small ε₂.", "From 1.66 eV to 2.60 eV, ε₁ is negative for one polarisation and positive for another, and that is the widest of several such stretches. But to count as hyperbolic it has to be larger in size than ε₂ in both, and no such range is 0.05 eV wide. Within that stretch it comes nearest at 2.10 eV, where ε is −4.9 + 21i across c and 5.1 + 23i along c."]}, "run_times": {"this_property": ["r²SCAN single point with independent-particle optics (4 atoms, 4,096 k-points, 72 bands, k·p interpolation between the k-points, spin-polarised): 2.4 min on 4 vCPUs (AMD EPYC)."]}}